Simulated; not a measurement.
{"formula": "Sr2FeGeO6", "space_group": "Fm-3m", "property": "magnetic ordering temperature, exchange couplings and magnons", "method": {"name": "r²SCAN linear response, with a classical Monte Carlo", "program": "The DFT code and UppASD 6.0.2"}, "notes": ["The spins are turned slightly, with all the electrons free to relax, and the energy is mapped on E = −Σ J e·e over pairs of unit vectors, so a positive J favours parallel spins.", "The response leaves out the U with which the crystal was relaxed.", "The Curie–Weiss temperature is much rougher than an ordering temperature, and can have the wrong sign where couplings compete.", "A coupling's neighbours are the number of such pairs that an atom of its first site has, on average.", "The remaining notes are on the crystal's structure and ground state.", "r²SCAN+U can choose the wrong magnetic order, or give one to a crystal that really has none."], "caution": "Some of these results are doubtful; see the notes after them.", "structure": {"cell": {"a": 7.683}, "sites": [["Sr", "8c", 0.25, 0.25, 0.25], ["Fe", "4a", 0, 0, 0], ["Ge", "4b", 0.5, 0.5, 0.5], ["O", "24e", 0.2535, 0, 0]], "relaxed_in": "r²SCAN+U (U = 2.5 eV on Fe)", "starting_structure": "a calculated one from the Alexandria database"}, "values": {"curie_temperature_K": 257, "mean_field_temperature_K": 352, "curie_weiss_temperature_K": 352, "model_keeps_the_order": true, "magnon_bandwidth_meV": 72, "spin_wave_stiffness_meV_Å2": 161, "exchange_stiffness_pJ_per_m": 2.3, "mean_spins_with_what_they_induce_μB": {"Fe": 4.0}, "chief_couplings": [{"pair": "Fe–Fe", "distance_Å": 5.43, "neighbours": 12, "J_meV": 9.4}, {"pair": "Fe–Fe", "distance_Å": 7.68, "neighbours": 6, "J_meV": -2.6}, {"pair": "Fe–Fe", "distance_Å": 9.41, "neighbours": 24, "J_meV": -0.21}]}, "ground_state": {"method": "r²SCAN+U", "program": "dft", "energy_above_hull_meV_per_atom": 67, "magnetic_order": "ferromagnetic"}, "notes_on_the_results": {"notes": ["An oxide or a halide without a gap is often a false metal, whose couplings can be far from the real crystal's.", "In this calculation it is a metal.", "All of one atom's couplings add up to: Fe +91.1 meV. The model fades them out between 12 and 24 Å, and each sum is of the faded ones, though the chief couplings are given whole.", "In the model this order is stable against every small turn, so no spiral, canting or other order lies lower.", "The magnons are from linear spin-wave theory without anisotropy. The higher magnons would be broadened by the electrons' spin flips.", "The response is on a k-mesh of 729 points, with a smearing of 0.1 eV.", "A metal's distant couplings converge slowly. In our test on 142 metals of up to 16 atoms, by the force theorem, a k-mesh 1.5 times as fine, with the couplings faded out by 36 Å, changed the mean-field temperature by a median 1%. It changed those stiffnesses and magnon speeds that we would give as values by a median 3%, and one in ten by over 14%, and it reversed the order's stability against small turns in 9 of the metals.", "The remaining notes are on the crystal's structure and ground state.", "The crystal comes out as a metal with its U, which suits insulators: a U favours moments, and an order of charges or orbitals that would open a gap can be missed."]}, "run_times": {"this_property": ["r²SCAN single point (10 atoms, 5×5×5 k-mesh, spin-polarised, light settings): 13 s on 4 vCPUs (Intel Xeon).", "r²SCAN single point with exchange couplings (10 atoms, 9×9×9 k-mesh, spin-polarised): 5.8 min on 4 vCPUs (Intel Xeon).", "UppASD, classical Heisenberg Monte Carlo temperature scan with the model's ground state and spin waves (1 spin and 265 couplings per cell, supercells of some thousands of spins): 3.4 min on 2 vCPUs (AMD EPYC).", "Together these used 31 vCPU-minutes."]}}